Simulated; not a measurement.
{"formula": "GdRhSi", "space_group": "Pnma", "property": "magnetic ground state among collinear orders", "method": {"name": "r²SCAN", "program": "dft", "known_error": "On compounds whose moments are Gd's in our tests, it told rightly whether a magnet has a net moment or is an antiferromagnet in 74 of 88, and gave a net moment to 14 of the 68 antiferromagnets. Its competing phases and elements may have used one too. Put on one zero, their energies agreed within 0.13 meV per atom in nine of ten, but about one magnetic run in fifty ended in another state."}, "notes": ["The moments are spins alone, and a site's is that within a sphere whose radius is about 0.4 of its atom's shortest bond.", "r²SCAN can choose the wrong magnetic order in a metal."], "caution": "Some of these results are doubtful; see the notes after them.", "structure": {"cell": {"a": 7.032, "b": 4.288, "c": 7.253}, "sites": [["Gd", "4c", 0.0066, 0.25, 0.1841], ["Rh", "4c", 0.3519, 0.25, 0.9293], ["Si", "4c", 0.1988, 0.25, 0.6048]], "relaxed_in": "r²SCAN", "starting_structure": "a calculated one from the Open Quantum Materials Database"}, "values": {"magnetic_order": "antiferromagnetic", "kind_of_order_is_decided_in_this_method": false, "net_moment_μB_per_formula_unit": 0.0, "site_moments_μB": {"Gd": [7.1, -7.1]}, "list_of_orders": [{"order": "the ground state's order (spins opposed in none of the Gd–Gd pairs at 3.40 Å, half at 3.66 Å, half at 7.16 Å and all at 7.19 Å)", "energy_meV_per_magnetic_atom": -0.8}, {"order": "parallel spins", "energy_meV_per_magnetic_atom": 0}, {"order": "spins opposed in half of the Gd–Gd pairs at 3.40 Å, none at 3.66 Å, all at 7.16 Å and all at 7.19 Å", "energy_meV_per_magnetic_atom": 3.1}, {"order": "spins opposed in half of the Gd–Gd pairs at 3.40 Å, none at 3.66 Å, none at 7.16 Å and none at 7.19 Å", "energy_meV_per_magnetic_atom": 4.5}, {"order": "spins opposed in all of the Gd–Gd pairs at 3.40 Å, all at 3.66 Å, all at 7.16 Å and none at 7.19 Å", "energy_meV_per_magnetic_atom": 9.4}]}, "ground_state": {"method": "r²SCAN", "program": "dft", "energy_above_hull_meV_per_atom": 16}, "notes_on_the_results": {"notes": ["By their coarse meshes of k-points, the list's energies can be several meV off.", "Another structure of this formula, one built by analogy with a form of GdCoSi, in space group P4/nmm, lies 7 meV per atom below the crystal.", "The magnetic order is undecided, since the lowest states are too close to rank with confidence. One of them has a net moment of 7.3 μB per formula unit, and the values are for another. Spins are parallel out to 3.43 Å, and opposed in half of the Gd–Gd pairs at 3.64 Å and in none at 4.29 Å. The spins form (101) layers 1.9 to 3.2 Å apart, two up and two down.", "This is the lowest state found from 13 collinear starts. The list's distances and energies, per Gd, are from rougher runs with fewer k-points, on the structure relaxed from parallel spins. With the two compared states relaxed and with the full k-points, this state lies 2.9 meV per Gd below parallel spins. The list leaves out further states, from +5.5 up."]}}